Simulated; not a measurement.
{"formula": "NiSbAsO6", "space_group": "P-31c", "property": "lattice thermal conductivity", "of": {"temperature_K": 600}, "method": {"name": "the phonons' Boltzmann equation with three-phonon, four-phonon and isotope scattering but none by spins, and wave-like tunnelling between branches, on forces from r²SCAN+U", "program": "The DFT code, phono3py 4.13 and FourPhonon 1.3, with our own scripts for the force constants", "known_error": "In our test of r²SCAN near 300 K on 44 crystals that are bonded in three dimensions, it lay typically 13% above single crystals' measured values and 50% above polycrystals', and one in ten was off by a factor of 2. None of those was a metal or a magnet, or held hydrogen."}, "notes": ["Sb and As are ordered here on sites with like surroundings, over which a real sample may mix them at random. The conductivity is the ordered model's. Scattering by disorder is left out, so the disordered alloy's may be several times lower, above all where it mixes unlike masses.", "The conductivity is a mean over directions, for the perfect lattice as it is at 0 K, whether or not that survives to this temperature.", "The force constants were fitted to the forces in 78 randomly displaced supercells, with Born charges found by perturbation theory with PBEsol+U, on the crystal as relaxed in that, with a U of 6.2 eV on Ni.", "The forces are those of the antiferromagnetic state that was calculated, at 0 K. Heat that the spins carry is left out, and so is their scattering of phonons. That scattering would lower the lattice's part, above all where the spins are disordered. In our test at 300 K, MnF₂, MnO and MnTe, and NiO and Fe₂O₃ with a U, came out at 0.7 to 1.4 times their measured conductivities, but Cr₂O₃ at 3.4 times.", "The strongest bonds set the cubic forces' share, which says little of a loosely held atom.", "The carriers' medians are weighted by the heat that each mode carries, and that of the free path needn't be the product of the other two. These medians follow whichever modes still carry the heat, so more scattering can raise them.", "Branches are counted from the lowest at each wavevector.", "The phonons' mesh has 405 wavevectors, and a listed mode's share of the heat is that of all its equivalent wavevectors together. The modes nearest Γ also stand for the longer waves that the mesh misses, so their shares, and those of the lowest frequencies, depend on the mesh.", "Tunnelling between branches is in the conductivity, and is left out of the shares of the heat and of the medians.", "The heat capacity and the diffusivity too are the vibrations' alone.", "Wavevectors q are in the reciprocal axes of the conventional cell.", "The values leave out spin–orbit coupling.", "The remaining notes are on the crystal's structure and ground state.", "In our tests on oxides of divalent Mn or Ni, the gap in r²SCAN with a U was mostly too narrow, by up to 1.8 eV.", "r²SCAN+U can choose the wrong magnetic order, or give one to a crystal that really has none."], "structure": {"cell": {"a": 4.982, "c": 8.853}, "sites": [["Ni", "2b", 0, 0, 0], ["Sb", "2c", "1/3", "2/3", 0.25], ["As", "2d", "2/3", "1/3", 0.25], ["O", "12i", 0.0215, 0.3665, 0.6335]], "relaxed_in": "r²SCAN+U (U = 2.4 eV on Ni)", "starting_structure": "a calculated one from the Alexandria database"}, "values": {"conductivity_W_per_m_K": 6.0, "conductivity_by_axis_W_per_m_K": {"a": 6.7, "b": 6.7, "c": 4.5}, "isotopically_pure_conductivity_W_per_m_K": 6.0, "conductivity_in_100_nm_grains_W_per_m_K": 4.5, "conductivity_by_axis_within_one_100_nm_grain_W_per_m_K": {"a": 5.1, "b": 5.1, "c": 3.2}, "frequency_below_which_heat_is_carried_in_100_nm_grains_cm-1": {"50%": 101, "90%": 306}, "percent_of_heat_by_the_lowest_three_branches_in_100_nm_grains": 51, "lattice_thermal_diffusivity_mm2_per_s": 1.7, "isochoric_heat_capacity_MJ_per_m3_K": 3.55, "heat_carriers": {"median_free_path_nm": 26, "median_speed_km_per_s": 3.6, "median_lifetime_ps": 5.9, "percent_of_heat_capacity_that_carries_half_the_heat": 0.74}, "frequency_below_which_heat_is_carried_cm-1": {"50%": 81, "90%": 261}, "percent_of_heat_by_frequency_cm-1": {"0 to 50": 21, "50 to 100": 38, "100 to 150": 21, "150 to 200": 3, "200 to 250": 6, "250 to 300": 3, "300 to 350": 2, "350 to 400": 1, "over 400": 4}, "percent_of_heat_by_branch": {"1": 14, "2": 26, "3": 20, "4": 6, "5": 12, "6": 2, "7 to 54": 19}, "modes_that_carry_the_most_heat": [{"branch": 3, "at": "q = (1/9, 0, 0)", "equivalent_wavevectors": 6, "frequency_cm-1": 65, "speed_km_per_s": 7.4, "lifetime_ps": 14, "percent_of_heat": 8.3}, {"branch": 2, "at": "q = (1/9, 0, 1/5)", "equivalent_wavevectors": 12, "frequency_cm-1": 42, "speed_km_per_s": 3.7, "lifetime_ps": 27, "percent_of_heat": 6.5}, {"branch": 2, "at": "q = (1/9, 0, 0)", "equivalent_wavevectors": 6, "frequency_cm-1": 34, "speed_km_per_s": 3.9, "lifetime_ps": 32, "percent_of_heat": 5.2}, {"branch": 3, "at": "q = (1/9, 0, 1/5)", "equivalent_wavevectors": 12, "frequency_cm-1": 73, "speed_km_per_s": 6.6, "lifetime_ps": 6.2, "percent_of_heat": 4.8}, {"branch": 3, "at": "q = (0, 0, 1/5)", "equivalent_wavevectors": 2, "frequency_cm-1": 42, "speed_km_per_s": 5.5, "lifetime_ps": 37, "percent_of_heat": 3.7}, {"branch": 1, "at": "q = (1/9, 0, 1/5)", "equivalent_wavevectors": 12, "frequency_cm-1": 42, "speed_km_per_s": 3.7, "lifetime_ps": 13, "percent_of_heat": 3.1}, {"branch": 2, "at": "q = (1/9, 0, 2/5)", "equivalent_wavevectors": 12, "frequency_cm-1": 64, "speed_km_per_s": 3.5, "lifetime_ps": 16, "percent_of_heat": 2.7}, {"branch": 5, "at": "q = (2/9, 0, 1/5)", "equivalent_wavevectors": 12, "frequency_cm-1": 130, "speed_km_per_s": 6.5, "lifetime_ps": 4.2, "percent_of_heat": 2.4}], "heat_capacity_weighted_anharmonic_linewidth_percent_of_frequency": 2.4, "cubic_forces_at_classical_thermal_displacements_percent_of_harmonic": 16, "four_phonon_percent_of_heat_carrying_phonons_scattering": 8, "tunnelling_percent_of_conductivity": 7}, "ground_state": {"method": "r²SCAN+U", "program": "dft", "energy_above_hull_meV_per_atom": 63, "magnetic_order": "antiferromagnetic"}, "notes_on_the_results": {"notes": ["The conductivity would be 9% higher without four-phonon scattering, and 1% higher in the relaxation-time approximation.", "Our own correction for the longest sound waves, which phono3py's mesh samples poorly, gives 14% of the conductivity.", "The grains' walls are taken to scatter every phonon. The conductivity in grains includes 0.43 W/(m K) of tunnelling, which was calculated again with the walls' scattering added to the modes' widths. The values by axis within one grain include tunnelling.", "Tunnelling isn't calculated again for the mean values without four-phonon scattering and with one isotope of each element, but is held at 0.43 W/(m K).", "By the fitted force constants, the lowest optical mode at Γ is 90 cm⁻¹, moving the atoms mostly perpendicular to c, with 46% of its kinetic energy on Sb, 28% on O and 26% on As; and the lowest mode of the waves that double the cell, at A, is 59 cm⁻¹, moving the atoms mostly perpendicular to c, with 38% of its kinetic energy on Sb, 27% on O, 23% on As and 12% on Ni. A mode can be low because its atoms are heavy, so these shares needn't show which atom is held most loosely.", "A separate calculation of its harmonic spectrum, by frozen waves, found no imaginary mode at its own wavevectors."]}, "run_times": {"this_property": ["Drawing of randomly displaced supercells: 3 s on 4 vCPUs (Intel Xeon).", "r²SCAN+U single point, 82 runs (spin-polarised): from 9 s (54 atoms, 6 k-points) to 91 s (90 atoms, 6 k-points) on 16 vCPUs, summing to 45 min.", "PBEsol+U single point (18 atoms, 75 k-points, spin-polarised): 8 s on 4 vCPUs (Intel Xeon).", "PBEsol+U single point (18 atoms, 320 k-points, spin-polarised): 18 s on 16 vCPUs (Intel Xeon).", "PBEsol+U relaxation (18 atoms, 75 k-points, spin-polarised, 6 steps): 10 s on 16 vCPUs (Intel Xeon).", "PBEsol+U single point with band energies, 2 runs (18 atoms, 320 k-points, spin-polarised): 14 s (bands at 10 k-points) and 20 s (bands at 71 k-points) on 16 vCPUs (Intel Xeon).", "PBEsol+U DFPT permittivity and Born charges with their ground state (18 atoms, 75 k-points, further k-points of its own for the field's response, spin-polarised): 2.4 min on 16 vCPUs (Intel Xeon).", "phono3py and FourPhonon, phonon Boltzmann transport with three-phonon scattering and randomly sampled four-phonon processes, after a fit of force constants to given forces (18 atoms, 405 three-phonon q-points): 2.8 min on 16 vCPUs (AMD EPYC).", "Together these used 14 vCPU-hours."]}}